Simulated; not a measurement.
{"formula": "TiCo2Sn2", "space_group": "Pmmn", "property": "magnetic ground state among collinear orders", "method": {"name": "r²SCAN", "program": "dft", "known_error": "On metals of V to Ni other than oxides and halides in our tests, it told rightly whether a magnet has a net moment or is an antiferromagnet in 82 of 96, made strong magnets' net moments 14% too large on average, and gave moments to 13 of 22 that have no magnetic order. Its competing phases and elements may have used any of our builds. Put on one zero, their energies agreed within 0.13 meV per atom in nine of ten, but about one magnetic run in fifty ended in another state."}, "notes": ["The moments are spins alone, and a site's is that within a sphere whose radius is about 0.4 of its atom's shortest bond.", "A label such as Co1 counts that element's sites, in the structure's order.", "The values with spin–orbit coupling rest on a further run, with no atom moved and the spins started along c. All the others leave it out.", "The polarisation is averaged over about 0.1 eV.", "Moments that are too large can reverse the polarisation's sign, as they do in iron.", "r²SCAN puts the magnetic metals Cr, Fe and Co too low in energy beside many of their compounds, so one that has been made can seem unstable, most of all where that element is among its competing phases. r²SCAN puts grey tin, the reference for Sn, about 0.1 eV per atom too far below white tin, the metal (against the real difference in Mehl et al., arXiv:2010.07168). So a metal's formation energy can be about 0.1 eV too high for each Sn atom, as our fit to measured intermetallics also finds, with a wide scatter. That changes its energy above the hull only where elemental Sn is a competing phase.", "In our tests r²SCAN made most magnetic metals' net moments too large, a few by over half. A weak moment can be several times too large, and even a large one may not be real."], "caution": "Some of these results are doubtful; see the notes after them.", "structure": {"origin_choice": 2, "cell": {"a": 4.249, "b": 4.263, "c": 9.064}, "sites": [["Ti", "2a", 0.25, 0.25, 0.166], ["Co", "2b", 0.25, 0.75, 0.6781], ["Co", "2b", 0.25, 0.75, 0.9991], ["Sn", "2a", 0.25, 0.25, 0.4885], ["Sn", "2a", 0.25, 0.25, 0.8298]], "relaxed_in": "r²SCAN", "starting_structure": "a calculated one from the Alexandria database"}, "values": {"magnetic_order": "ferromagnetic", "kind_of_order_is_decided_in_this_method": false, "net_moment_μB_per_formula_unit": 0.68, "magnetisation_T": 0.096, "site_moments_μB": {"Ti": -0.11, "Co1": -0.24, "Co2": 1.13}, "spin_polarisation_at_fermi_level_percent": 23, "with_spin_orbit": {"sizes_of_spin_moments_μB": {"Co": {"from": 0.24, "to": 1.13}}, "net_spin_moment_μB_per_formula_unit": 0.68}, "without_it_on_the_same_k_points": {"sizes_of_spin_moments_μB": {"Co": {"from": 0.24, "to": 1.13}}, "net_spin_moment_μB_per_formula_unit": 0.68}, "list_of_orders": [{"order": "spins opposed in none of the Co2–Co2 pairs at 3.01 Å, none at 4.26 Å and all at 9.06 Å", "energy_meV_per_magnetic_atom": -1.3}, {"order": "parallel spins", "energy_meV_per_magnetic_atom": 0}, {"order": "spins opposed in 1/4 of the Co2–Co2 pairs at 3.01 Å, half at 4.26 Å and none at 9.06 Å", "energy_meV_per_magnetic_atom": 21}, {"order": "spins opposed in half of the Co2–Co2 pairs at 3.01 Å, half at 4.26 Å and none at 9.06 Å", "energy_meV_per_magnetic_atom": 52}, {"order": "spins opposed in all of the Co2–Co2 pairs at 3.01 Å, none at 4.26 Å and all at 9.06 Å (0.9 μB on Co)", "energy_meV_per_magnetic_atom": 163}]}, "ground_state": {"method": "r²SCAN", "program": "dft", "energy_above_hull_meV_per_atom": 90}, "notes_on_the_results": {"notes": ["By their coarse meshes of k-points, the list's energies can be several meV off.", "The magnetic order is undecided, since the lowest states are too close to rank with confidence. One of them has opposed spins and no net moment, and the values are for another.", "No state is clearly lower than this one, of those found from 12 collinear starts. The list's distances and energies, per magnetic atom, are from rougher runs with fewer k-points, on the structure relaxed from parallel spins. With the full k-points, and relaxed only where that promised a gain, the best other state lies 0.2 meV per magnetic atom lower. That is so slight that parallel spins are shown by convention. The list leaves out further states, from +53 up. The atoms that count as magnetic here are half of the Co."]}}